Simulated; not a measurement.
{"formula": "CaCu2F6", "space_group": "C2/m", "property": "dielectric response", "method": {"name": "r²SCAN finite displacements for the vibrations and the Born charges, by forces and Berry phases, and HSE06 perturbation theory for the electronic permittivity, at 0 K, in its magnetic order and averaged over that order's domains", "program": "dft", "known_error": "In our tests of this method on magnetic insulators in which HSE06 gave a value, most of them with a U, the electronic permittivity was typically 5% from the measured one (12 crystals, whose mean errors reached 10%), and the static one typically 7% (15, many measured at room temperature, whose mean errors reached 21%)."}, "notes": ["Perturbation theory here doesn't take r²SCAN with spin, so the electronic permittivity is HSE06's, on the same structure.", "The indices and the reflectance, at normal incidence, hold well below the gap and above the vibrations, and the polarisability is by Clausius and Mossotti's relation. A single permittivity is a mean over directions, and the single index and the reflectance follow from the mean electronic permittivity. The principal indices are listed lowest first, and the birefringence is their spread.", "Tensors have x along a and y in the plane of a and b, and a Born tensor is that of the atom at its site's listed position, with a row for each direction of the field. An element's sites are numbered in the structure's order.", "The listed frequencies are harmonic, at Γ and transverse, with each degenerate set given once. Stability away from Γ wasn't calculated.", "The remaining notes are on the crystal's structure and ground state.", "r²SCAN can choose the wrong magnetic order, or give one to a crystal that really has none."], "caution": "The crystal's structure or ground state is in some doubt; see the notes after the results.", "values": {"static_permittivity": 7.51, "electronic_permittivity": 2.21, "ionic_permittivity": 5.3, "refractive_index": 1.49, "principal_refractive_indices": [1.431, 1.5, 1.528], "birefringence": 0.097, "reflectance_below_the_gap": 0.038, "electronic_polarisability_Å3_per_formula_unit": 8.31, "static_permittivity_tensor": [[9.83, 0, 2.15], [0, 5.45, 0], [2.15, 0, 7.25]], "electronic_permittivity_tensor": [[2.09, 0, 0.08], [0, 2.33, 0], [0.08, 0, 2.21]], "born_charges_e": [{"site": "Ca", "mean": 2.44, "tensor": [[2.13, 0, 0.03], [0, 2.45, 0], [0.04, 0, 2.73]]}, {"site": "Cu", "mean": 2.07, "tensor": [[1.87, 0, 0.28], [0, 2.36, 0], [0.26, 0, 1.97]]}, {"site": "F1", "mean": -1.1, "tensor": [[-1.25, 0, -0.01], [0, -0.61, 0], [0.09, 0, -1.43]]}, {"site": "F2", "mean": -1.11, "tensor": [[-0.83, 0, 0.06], [0, -1.88, 0], [0.03, 0, -0.62]]}, {"site": "F3", "mean": -1.08, "tensor": [[-0.86, 0, -0.34], [0, -1.1, 0], [-0.41, 0, -1.29]]}], "infrared_active_frequencies_cm-1": [81, 146, 148, 175, 190, 231, 278, 322, 324, 440, 477, 495], "permittivity_that_each_adds": [1.86, 0.84, 0.24, 0.61, 0.08, 0.22, 0.06, 0.32, 0.48, 0.02, 0.33, 0.24], "other_optical_frequencies_cm-1": [76, 88, 147, 173, 174, 208, 255, 301, 321, 474, 504, 510], "highest_polar_longitudinal_frequency_cm-1": 592}, "structure": {"cell": {"a": 10.627, "b": 3.816, "c": 7.186, "beta": 123.77}, "sites": [["Ca", "2a", 0, 0, 0], ["Cu", "4i", 0.175, 0, 0.6083], ["F", "4i", -0.0009, 0, 0.6863], ["F", "4i", 0.2949, 0, 0.3909], ["F", "4i", 0.3513, 0, 0.899]], "relaxed_in": "r²SCAN", "starting_structure": "a calculated one from the Alexandria database"}, "ground_state": {"method": "r²SCAN", "program": "dft", "energy_above_hull_meV_per_atom": 48, "magnetic_order": "antiferromagnetic"}, "notes_on_the_results": {"notes": ["Of the 5.30 that the ions add to the mean permittivity, 1.86 comes from the vibration at 81 cm⁻¹ (kinetic energy 75% F and 24% Ca), 0.84 from that at 146 cm⁻¹ (58% F, 28% Cu and 14% Ca) and 0.61 from that at 175 cm⁻¹ (55% F, 25% Cu and 20% Ca). The polar vibrations' mean frequency, weighted by what each adds and taken over inverse squares, is 119 cm⁻¹.", "The lowest optical vibration's kinetic energy is 54% F and 46% Cu, and the highest one's 76% F and 24% Cu.", "The structure's symmetry forbids piezoelectricity.", "For comparison, the crystal was relaxed again and calculated wholly in PBEsol, with a U of 7 eV on Cu. Its volume there is 0.3% smaller. Its gap on the k-mesh is then 3.41 eV. That gives a mean electronic permittivity of 2.48 and a static one of 9.17, with the lowest vibration at 77 cm⁻¹. That relaxation, and any run in PBEsol with phonons or Berry phases, count in this record's times, but not in its values.", "The remaining notes are on the crystal's structure and ground state.", "Without a U, the gap in r²SCAN of a compound with moments on an open d shell can be several times too narrow."]}, "run_times": {"this_property": ["r²SCAN finite-difference Γ-point phonons with their ground state (18 atoms, 72 k-points, spin-polarised): 6.3 min on 16 vCPUs (Intel Xeon).", "r²SCAN single point with Berry-phase polarisation, 28 runs (18 atoms, 100 k-points, spin-polarised): 14 to 41 s each on 16 vCPUs, summing to 12 min.", "HSE06 single point (18 atoms, 24 k-points, spin-polarised): 23 s on 16 vCPUs (AMD EPYC).", "HSE06 DFPT permittivity and Born charges with their ground state (18 atoms, 24 k-points, further k-points of its own for the field's response, spin-polarised): 5.1 min on 32 vCPUs (AMD EPYC).", "PBEsol+U single point, 4 runs (18 atoms, spin-polarised): from 11 s (24 k-points, light settings) to 31 s (48 k-points) on 4 vCPUs (Intel Xeon), summing to 81 s.", "PBEsol+U single point (18 atoms, 168 k-points, spin-polarised): 13 s on 16 vCPUs (AMD EPYC).", "PBEsol+U search for the lowest filling of the orbitals, 2 runs (18 atoms, 12 k-points, spin-polarised, light settings): 9 to 29 s each on 4 vCPUs (Intel Xeon).", "PBEsol+U relaxation (18 atoms, 48 k-points, spin-polarised, 6 steps): 31 s on 16 vCPUs (Intel Xeon).", "PBEsol+U single point with band energies, 3 runs (18 atoms, 168 k-points, spin-polarised): from 14 s (bands at 67 k-points) to 47 s (bands at 156 k-points) on 16 vCPUs, summing to 80 s.", "PBEsol+U DFPT Γ-point phonons, permittivity and Born charges with their ground state (18 atoms, 48 k-points, further k-points of its own for the field's response, spin-polarised): 89 s on 16 vCPUs (Intel Xeon).", "Together these used 8.8 vCPU-hours."]}}